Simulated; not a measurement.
{"formula": "Na2Pb3HfS6", "space_group": "C2/m", "property": "band gap", "method": {"name": "HSE06, without phonons or spin–orbit coupling, but for the values that name the coupling", "program": "dft", "known_error": "In our tests on 56 compounds of Tl, Pb or Bi, HSE06 without spin–orbit coupling missed the measured gap by 0.5 eV on average, and was usually too wide."}, "notes": ["The change that spin–orbit coupling makes to the gap is from HSE06 made self-consistent with it.", "In our tests on 16 gaps under 4 eV, HSE06 with the coupling was 0.2 eV narrower than measured on average, and it can be 1 eV narrower in an ionic crystal.", "Coordinates of k are in the reciprocal axes of the conventional cell."], "values": {"band_gap_eV": 2.15, "gap_type": "direct", "valence_top_at": "zone-boundary point k = (0, 0, 0.5)", "conduction_bottom_at": "zone-boundary point k = (0, 0, 0.5)", "least_direct_gap_eV": 2.15, "band_gap_with_spin_orbit_eV": 1.78, "gap_type_with_spin_orbit": "indirect", "least_direct_gap_with_spin_orbit_eV": 1.83}, "structure": {"cell": {"a": 7.09, "b": 12.23, "c": 6.997, "beta": 108.92}, "sites": [["Na", "4g", 0, 0.1683, 0], ["Pb", "2c", 0, 0, 0.5], ["Pb", "4h", 0, 0.3348, 0.5], ["Hf", "2b", 0, 0.5, 0], ["S", "4i", 0.2789, 0, 0.2377], ["S", "8j", 0.2239, 0.3518, 0.2185]], "relaxed_in": "r²SCAN", "starting_structure": "a calculated one from the Alexandria database"}, "ground_state": {"method": "r²SCAN", "program": "dft", "energy_above_hull_meV_per_atom": 34, "band_gap_eV": 1.82, "band_gap_with_spin_orbit_eV": 1.41, "magnetic_order": "none"}, "run_times": {"this_property": ["HSE06 single point with band energies, 2 runs (12 atoms): 11 s (18 k-points, bands at 1 k-point) and 28 s (36 k-points, bands at 5 k-points) on 16 vCPUs (Intel Xeon).", "HSE06+SOC single point with band energies (12 atoms, 18 k-points, bands at 1 k-point): 2.1 min on 16 vCPUs (Intel Xeon).", "Together these used 43 vCPU-minutes."]}}